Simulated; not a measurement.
{"formula": "NaCo2Mo2O10H3", "space_group": "C2/m", "property": "orbital make-up of the electronic states", "method": {"name": "r²SCAN+U (U = 2.3 eV on Co and 2.7 eV on Mo), with Löwdin's projections of the states", "program": "our DFT code", "known_error": "In our tests on eleven compounds of Cr to Ni, VASP's U, which acts on other orbitals than our DFT code's, gave the d states 1 to 9 points more of the valence edge, in one made the lowest empty state another band's, and moved the d states' centre up by up to 0.4 eV and the anion's p down by up to 0.6 in the five where those were compared, while another choice of orbitals often changes a share by 10 to 60% of itself."}, "notes": ["Our DFT code projects the states on free atoms' orbitals, made orthogonal by Löwdin's method, and our own script averages over energy, so counts and shares are approximate.", "A shell's centre is the mean energy of the middle 80% of its filled states, over all its element's atoms, and its marks are the means around their 10% and 90% points. Its count includes its share of the bonds, so a formally empty shell has one too.", "What a shell has below the lowest energy that is counted, as in the 2s bands of N, O and F, is left out, so its count can be short.", "Energies are from the valence-band top, and states are counted down to −12 eV. A shell may have gaps between its marks, so its centre is a mean and needn't be a level. Weight in a distant band can pull a mark far out, and the centre too.", "The U lowers the filled states of the shell that it acts on and raises the empty ones, so these figures depend on its size.", "The shares of the highest filled and the lowest empty state are means over any states that are degenerate with them. Those within 0.3 eV can differ, since a flatter band nearby can outweigh that state.", "The rest of the states lies in shells that aren't named, such as most elements' outer s, or in no orbital, as between the atoms. Most metals' empty p shells aren't projected on, so their neighbours' counts and shares take in part of that weight.", "The remaining notes are on the crystal's structure and ground state.", "In our tests on oxides, the gap in r²SCAN with a U missed measured ones by 0.5 eV on average, and was about as often too wide as too narrow.", "r²SCAN+U can choose the wrong magnetic order, or give one to a crystal that really has none."], "caution": "The crystal's structure or ground state is in some doubt; see the notes after the results.", "structure": {"cell": {"a": 9.272, "b": 6.355, "c": 7.626, "beta": 115.71}, "sites": [["Na", "2a", 0, 0, 0], ["Co", "4f", 0.25, 0.25, 0.5], ["Mo", "4i", 0.4192, 0, 0.212], ["O", "4i", 0.1453, 0, 0.5812], ["O", "4i", 0.2617, 0, 0.9812], ["O", "4i", 0.3307, 0, 0.3832], ["O", "8j", 0.0398, 0.2742, 0.2409], ["H", "2c", 0, 0, 0.5], ["H", "4i", 0.178, 0, 0.7217]], "relaxed_in": "r²SCAN+U (U = 2.3 eV on Co and 2.7 eV on Mo)", "starting_structure": "a calculated one from the Open Quantum Materials Database"}, "values": {"filled_shells": {"Co 3d": {"electrons_per_atom": 7.2, "centre_eV": -2.29, "lower_mark_eV": -5.2, "upper_mark_eV": -0.2}, "Mo 4d": {"electrons_per_atom": 3.4, "centre_eV": -4.57, "lower_mark_eV": -5.6, "upper_mark_eV": -3.0}, "O 2p": {"electrons_per_atom": 4.9, "centre_eV": -3.19, "lower_mark_eV": -5.8, "upper_mark_eV": -1.3}, "H 1s": {"electrons_per_atom": 0.3, "centre_eV": -7.03, "lower_mark_eV": -7.8, "upper_mark_eV": -4.3}}, "shares_within_0.3_eV_of_the_valence_band_top_percent": {"Co 3d": 69, "O 2p": 29, "Mo 4d": 1, "the rest": 1}, "shares_within_0.3_eV_of_the_conduction_band_bottom_percent": {"Mo 4d": 48, "O 2p": 26, "Co 3d": 19, "the rest": 7}, "shares_of_the_highest_filled_state_percent": {"Co 3d": 66, "O 2p": 34, "the rest": 1}, "shares_of_the_lowest_empty_state_percent": {"Mo 4d": 50, "O 2p": 27, "Co 3d": 13, "the rest": 10}}, "ground_state": {"method": "r²SCAN+U", "program": "our DFT code", "energy_above_hull_meV_per_atom": 0, "magnetic_order": "antiferromagnetic"}, "notes_on_the_results": {"notes": ["The remaining notes are on the crystal's structure and ground state.", "The electrons with a U may settle in several states, and this is the lowest that a search found in this cell."]}, "run_times": {"this_property": ["Our DFT code, r²SCAN+U single point with density of states (36 atoms, 48 k-points, 504-point k-mesh for the density of states, spin-polarised): 99 s on 16 vCPUs (AMD EPYC)."]}}